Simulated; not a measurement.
{"formula": "Sn4TeSe2S", "space_group": "P2/m", "property": "relaxed structure and formation energy", "method": {"name": "r²SCAN+rVV10", "program": "our DFT code", "known_error": "On compounds with a large volume per atom in our tests, it missed measured formation enthalpies by 0.06 eV per atom and volumes by 1.7% on average. Its competing phases and elements may have used any of our builds. Put on one zero, their energies agreed within 0.13 meV per atom in nine of ten, but about one magnetic run in fifty ended in another state."}, "notes": ["A learned potential took the relaxation's first steps, and DFT finished it. No distortion of lower symmetry was looked for, except any that an order of spins or orbitals brings, so the crystal may be unstable against one.", "The values with spin–orbit coupling rest on a further run, with no atom moved. All the others leave it out. In our tests on six compounds, our DFT code and VASP differed by 0.01 eV per atom on average in the coupling's effect on the formation energy.", "The hull is built from a list of measured and predicted phases of these elements, in the same method. Most of those were relaxed by a learned potential and then loosely by DFT, which in a few left the potential's cell as it was.", "The states at the Fermi level are averaged over about 0.1 eV.", "A label such as Sn1 counts that element's sites, in the structure's order.", "Our list of phases has no other structure of this formula, so none was compared."], "structure": {"cell": {"a": 7.373, "b": 4.268, "c": 7.39, "beta": 109.56}, "sites": [["Sn", "2m", 0.2615, 0, 0.751], ["Sn", "2n", 0.2651, 0.5, 0.2568], ["Te", "1a", 0, 0, 0], ["Se", "1f", 0, 0.5, 0.5], ["Se", "1g", 0.5, 0, 0.5], ["S", "1e", 0.5, 0.5, 0]], "relaxed_in": "r²SCAN+rVV10", "before_relaxation": {"source": "a calculated one from the Alexandria database", "space_group": "P2/m", "cell": {"a": 7.463, "b": 4.306, "c": 7.472, "beta": 109.44}, "sites": [["Sn", "2m", 0.2619, 0, 0.7512], ["Sn", "2n", 0.2653, 0.5, 0.2566], ["Te", "1a", 0, 0, 0], ["Se", "1f", 0, 0.5, 0.5], ["Se", "1g", 0.5, 0, 0.5], ["S", "1e", 0.5, 0.5, 0]]}}, "values": {"formation_energy_eV_per_atom": -0.367, "energy_above_hull_meV_per_atom": 74, "cohesive_energy_eV_per_atom": 3.47, "band_gap_eV": 0.0, "states_at_fermi_level_per_eV_per_atom": 0.02, "unenhanced_sommerfeld_coefficient_mJ_per_K2_per_mol_of_atoms": 0.05, "density_g_per_cm3": 6.0, "volume_Å3_per_atom": 27.39, "magnetic_order": "none", "formation_energy_with_spin_orbit_eV_per_atom": -0.356, "band_gap_with_spin_orbit_eV": 0.0, "states_at_fermi_level_with_spin_orbit_per_eV_per_atom": 0.02, "dimensions_of_bonding": 3, "is_polar": false, "nearest_neighbours_Å": {"Sn–Se": 2.95, "Sn–S": 2.97, "Sn–Te": 3.08}, "neighbours": {"Sn1": "3 Se (1 at 2.95 and 2 at 3.05 Å), 2 S at 2.98 Å and 1 Te at 3.08 Å [SnSe₃S₂Te octahedron]", "Sn2": "3 Se (2 at 2.95 and 1 at 3.07 Å), 1 S at 2.97 Å and 2 Te at 3.08 Å [SnSe₃STe₂ octahedron]", "Te": "6 Sn at 3.08 Å", "Se1": "6 Sn (4 at 3.05 and 2 at 3.07 Å)", "Se2": "6 Sn at 2.95 Å", "S": "6 Sn (2 at 2.97 and 4 at 2.98 Å)"}, "lowest_mixture_of_other_formulas": [{"formula": "SnSe", "space_group": "Pnma", "share_of_atoms": 0.5, "formation_energy_eV_per_atom": -0.478, "structure_is_from": "the Materials Project"}, {"formula": "SnS", "space_group": "Pnma", "share_of_atoms": 0.25, "formation_energy_eV_per_atom": -0.522, "structure_is_from": "the Materials Project"}, {"formula": "SnTe", "space_group": "Fm-3m", "share_of_atoms": 0.25, "formation_energy_eV_per_atom": -0.283, "structure_is_from": "the Materials Project"}], "energy_above_that_mixture_meV_per_atom": 74}, "notes_on_the_results": {"notes": ["Through its 1 Te, 3 Se and 2 S, Sn1 shares edges with 12 Sn, and corners with 6 Sn (Sn–Se/S/Te–Sn 180°). Through its 2 Te, 3 Se and 1 S, Sn2 shares edges with 12 Sn, and corners with 6 Sn (Sn–Se/S/Te–Sn 180°).", "The formation energy is relative to grey Sn, trigonal Te, trigonal Se and orthorhombic S₈.", "No moments survive from a start with parallel spins.", "It has no gap, as the valence and conduction bands overlap, by at least 0.37 eV.", "With spin–orbit coupling it has no gap, as the valence and conduction bands overlap by at least 0.22 eV. Without it there is none, as they overlap by at least 0.37 eV. The two overlaps come from different k-points, so a change in them needn't all be the coupling's."]}, "run_times": {"relaxation_and_ground_state": ["The learned potential PET-MAD, first guess at the structure, which DFT may not use (8 atoms): 15 s on 4 vCPUs (Intel Xeon).", "Our DFT code, r²SCAN+rVV10 single point, 2 runs (8 atoms): 10 s (128 k-points, light settings) and 11 s (48 k-points, spin-polarised) on 4 vCPUs (AMD EPYC).", "Our DFT code, r²SCAN+rVV10 single point (8 atoms, 128 k-points, spin-polarised, light settings): 9 s on 16 vCPUs (AMD EPYC).", "Our DFT code, r²SCAN+rVV10 relaxation, 2 runs (8 atoms): 15 s (168 k-points, 6 steps) and 15 s (384 k-points, 4 steps) on 16 vCPUs (AMD EPYC).", "Our DFT code, r²SCAN+rVV10 single point with band energies, 3 runs (8 atoms, 224 k-points): from 11 s (bands at 40 k-points) to 16 s (bands at 299 k-points) on 16 vCPUs (AMD EPYC), summing to 38 s.", "Our DFT code, r²SCAN+rVV10 single point with density of states (8 atoms, 96 k-points, 768-point k-mesh for the density of states): 20 s on 16 vCPUs (AMD EPYC).", "Our DFT code, r²SCAN+rVV10+SOC single point with density of states (8 atoms, 96 k-points, 768-point k-mesh for the density of states): 2.2 min on 16 vCPUs (AMD EPYC).", "Our DFT code, r²SCAN+rVV10+SOC single point with band energies (8 atoms, 96 k-points, bands at 14 k-points): 15 s on 16 vCPUs (AMD EPYC).", "Together these used 67 vCPU-minutes."]}}